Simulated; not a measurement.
{"material": "amorphous Hf₇₄Ge₂₆ oxide", "nominal_atomic_percent": {"Ge": 8.67, "Hf": 24.67, "O": 66.67}, "how_its_cells_were_made": "The learned potential PET-MAD-S 1.6 cooled 6 melts of about 102 atoms (starting temperature 4100 to 4500 K) at 91 to 99 K/ps, with its pressure corrected to DFT's, to 45% of their starting temperature, and then to 300 K in a few ps. VASP, in r²SCAN+rVV10 without spin, then relaxed each glass's atoms and volume at 0 K. Springs kept the hot anions from pairing. So fast a quench leaves more disorder than a real glass has, and the composition may really crystallise or unmix.", "cells": 6, "density": {"method": "The volume that VASP's r²SCAN+rVV10 gave after the learned potential's quench.", "known_error": "It was 4% from the measured density (root mean square) in 45 oxide glasses and dense films.", "g_per_cm3": 8.18}, "thermal_conductivity": {"method": "Calculated by the harmonic theory of Allen and Feldman, in r²SCAN+rVV10 without spin, by our plane-wave PAW DFT code. That relaxed each cell's atoms again at its volume, to 0.003 eV/Å, and found its force constants by perturbation theory, at 500 eV and Γ. They were interpolated to 4×4×4 wavevectors, with the long-ranged forces of the Born charges. A mode's diffusivity sums its couplings to the others by the heat flux, and we gave that sum's delta function a Gaussian's standard deviation of 1.1 meV, which is four spacings of the lower half of the modes. The modes have Bose–Einstein statistics, and the structure is frozen at every temperature. Anharmonicity, the long free paths of sound waves, any electrons' heat and a film's interfaces are left out.", "known_error": "It usually reads low, and it failed its check on films. For about 55 bulk oxide glasses at room temperature, it gave a median 0.8 of the measured value, and 0.65 to 1.1 for eight in ten. About a quarter of those were measured as diffusivities, which we multiplied by our own heat capacities. For 19 oxide and nitride films the median was 0.8 too, but that range was 0.5 to 1.6, and it predicted the changes between one laboratory's films no better than assuming none. In–Zn and In–Ga–Zn oxides read 0.45 to 0.75, and no oxide of Hf or Zr could be checked. Other temperatures are nearly unchecked, and the cold values can be much lower still, as Si₃N₄'s was at 100 K.", "numerical_tests": "In tests on three to fourteen oxide cells each, other k-points, a higher cutoff or HSE06 moved the value at 300 K by under 2%. Twice the atoms moved Al₂O₃'s by 2%, and SiO₂'s by −1 ± 8%. VASP's force constants, with our own sum, agreed within 3% in two cells.", "at_300_k_w_per_m_k": 0.765, "its_standard_error_over_the_cells": 0.02, "by_cell_at_300_k_w_per_m_k": {"1": 0.794, "2": 0.797, "3": 0.691, "4": 0.766, "5": 0.784, "6": 0.755}, "thermal_diffusivity_at_300_k_mm2_per_s": 0.308, "by_temperature_w_per_m_k": {"100 K": 0.378, "150 K": 0.519, "200 K": 0.626, "250 K": 0.706, "300 K": 0.765, "400 K": 0.84, "500 K": 0.882, "600 K": 0.908}}, "minimum_thermal_conductivity": {"method": "Cahill and Pohl's formula, for comparison, with the speeds of sound from Voigt's averages of VASP's r²SCAN+rVV10 elastic constants. For those a learned potential proposed how the ions follow a strain.", "known_error": "For about 75 oxides and nitrides, the value at 300 K was a median 1.0 times the measured one, and 0.7 to 1.6 for eight in ten. Such cells' Young's moduli average about a fifth under the measured ones, so the speeds are probably a tenth low.", "longitudinal_and_transverse_speeds_km_per_s": [4.65, 2.52], "at_300_k_w_per_m_k": 0.91, "at_high_temperature_w_per_m_k": 1.0}, "thermodynamics": {"method": "Our harmonic sums over the same r²SCAN+rVV10 modes of our DFT code, at constant volume.", "known_error": "They weren't checked against measurements. They leave out anharmonicity, expansion, the glass transition and the configurational entropy.", "heat_capacity_j_per_g_k": {"100 K": 0.127, "150 K": 0.189, "200 K": 0.238, "250 K": 0.276, "300 K": 0.304, "400 K": 0.34, "500 K": 0.361, "600 K": 0.375}, "vibrational_entropy_at_300_k_j_per_k_and_mole_of_atoms": 19.7, "zero_point_energy_mev_per_atom": 70.7}, "vibrations": {"method": "Our sums over the same harmonic r²SCAN+rVV10 modes and Allen–Feldman diffusivities of our DFT code, with the cells pooled. A participation ratio is 1 where all atoms share a mode's energy equally.", "known_error": "They weren't checked against measurements. In four cells of various glasses, VASP's wavenumbers agreed within about 5 cm⁻¹ (root mean square). So small a cell describes the lowest band poorly, and overstates a localised mode's participation ratio.", "columns": ["per cent of the modes", "their mean diffusivity in mm²/s", "per cent of the conductivity at 300 K", "their mean participation ratio at Γ", "per cent of the infrared intensity at Γ, by the Born charges of every cell"], "by_wavenumber_per_cm": {"0 to 100": [9.6, 0.507, 21.1, 0.23, 0.9], "100 to 200": [18.5, 0.338, 26.3, 0.3, 4.4], "200 to 300": [15.8, 0.247, 15.2, 0.36, 14.7], "300 to 400": [13.0, 0.263, 11.9, 0.34, 23.2], "400 to 500": [12.9, 0.264, 10.3, 0.31, 20.6], "500 to 600": [10.6, 0.26, 7.0, 0.25, 15.7], "600 to 700": [7.3, 0.3, 4.5, 0.23, 8.3], "700 to 800": [6.8, 0.256, 2.9, 0.21, 6.8], "800 to 900": [4.8, 0.12, 0.7, 0.1, 4.2], "900 to 1000": [0.7, 0.057, 0.0, 0.03, 1.1], "1000 to 1100": [0.1, 0.009, 0.0, 0.02, 0.1]}}, "dielectric_response": {"method": "Perturbation theory in r²SCAN+rVV10 by our DFT code, on a shifted 2×2×2 mesh, with the ions' part from the harmonic modes at Γ. One soft mode can dominate that part in a cell, so these are medians over every cell.", "known_error": "These weren't themselves checked against measurements. In 356 oxide cells both constants were a median 2% above those of a method in VASP, whose static constant erred by about 25% against measured oxides. That one was 1.6 to 1.8 times too high for five of nine films with much La or Zr, and only 0.4 to 0.6 of the four highest measured constants, those of Nb₂O₅, SrTa₂O₆, LaLuO₃ and a bismuth borate.", "electronic_dielectric_constant": 4.08, "static_dielectric_constant": 16.9, "mean_born_charges_e": {"Ge": 3.74, "Hf": 4.95, "O": -2.32}}, "run_times": ["r²SCAN+rVV10 relaxation, perturbation theory with a field and Allen–Feldman sums in our DFT code, 6 runs (99 to 102 atoms): 725 to 868 s each on 16 vCPUs (AMD EPYC)."]}